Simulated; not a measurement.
{"material": "amorphous Hf₆₂La₂₂Si₁₆ oxynitride with 19% N", "family": "amorphous high-κ oxides", "design": {"base": "Hf", "second": "La", "second_percent": 22, "third": "Si", "third_percent": 16, "fourth": null, "fourth_percent": 0, "nitrogen": 19}, "nominal_atomic_percent": {"Hf": 22.74, "La": 8.07, "N": 12.03, "O": 51.29, "Si": 5.87}, "method": "One cell of this glass, which learned potentials quenched from the melt and DFT then relaxed. One cell's values scatter about the glass's. Springs kept the hot anions from pairing. So fast a quench leaves more disorder than a real glass has, and the composition may really crystallise or unmix. VASP then calculated the cells in r²SCAN+rVV10 at one k-point, without spin. A cell counts as relaxed if no force is over 0.15 eV/Å. A learned potential proposes how the ions follow a strain or a field, and directions in which it slides are pinned. That can leave one cell's modulus a fifth too high. The moduli are Voigt's averages, an upper bound. Neighbours are counted within 1.32 times the cation's usual distance to its three nearest anions, and their means are over the cations. The mean bond length averages each kind of bond's median. The formation energy is from the elements' crystals and molecules, whose runs had their own cutoff and k-meshes, with no correction. The electrons' responses are plain r²SCAN's. The spectrum is of independent electrons on a finer mesh, with the empty bands raised by HSE06's shift. Tauc's line is fitted where α is 30,000 to 200,000 per cm, and no gap is given where it ends well below the cells' lowest transitions. The index is at 633 nm, from ε∞ in a finite field, with that spectrum's dispersion.", "check_against_measurements": {"summary": "Against measurements on dense films and bulk glasses of oxides and oxynitrides, this method's mean error, and its root-mean-square error in a change, were: density 1% low and 5% (45 cases); Young's modulus 18% low and 21% (29 cases); index 1% high and 3% (34 cases); dielectric constant κ 3% low and 37% (76 cases); Tauc gap 13% low and 23% (31 cases, and 1 with no value). Over amorphous materials of all sorts, they were 1% high and 2% for 50 bond lengths, and 1% high and 13% for 53 coordination numbers. No formation energy or thermal conductivity was compared.", "properties": {"density": {"bar": "met", "least_change_taken_as_resolved": "12%"}, "Young's modulus": {"bar": "missed, with an error in a change of 21% (23% among films), against a bar of 11% and 64% for predicting no change", "least_change_taken_as_resolved": "26%"}, "refractive index": {"bar": "missed, with an error in a change of 4.1% among films, against a bar of 3.5% and 19% for predicting no change", "least_change_taken_as_resolved": "7%"}, "dielectric constant κ": {"bar": "missed, with an error in a change of 37% (45% among films), against a bar of 15% and 90% for predicting no change", "least_change_taken_as_resolved": "57%"}, "Tauc gap": {"bar": "missed, with an error in a change of 23%, against a bar of 9% and 39% for predicting no change", "least_change_taken_as_resolved": "26%"}, "mean bond length": {"bar": "missed, with an error in a change of 2.7% among films, against a bar of 2% and 22% for predicting no change", "least_change_taken_as_resolved": "4%"}, "mean coordination number": {"bar": "missed, with an error in a change of 13% (15% among films), against a bar of 10% and 69% for predicting no change", "least_change_taken_as_resolved": "17%"}}}, "atoms_in_the_cell": {"Hf": 23, "La": 8, "N": 12, "O": 50, "Si": 5}, "density_g_per_cm3": 7.953, "youngs_modulus_gpa": 110.4, "mean_coordination": 6.056, "mean_bond_length_angstrom": 2.187, "formation_energy_ev_per_atom": -3.198, "bulk_modulus_gpa": 85.347, "shear_modulus_gpa": 42.977, "failures": [], "structure_from_the_learned_potential": {"cubic_cell_side_angstrom": 11.006, "positions_angstrom": {"Hf": [[0.15, 4.676, 2.546], [5.837, 5.137, 0.346], [2.233, 2.301, 7.404], [6.375, 1.653, 10.931], [0.295, 10.815, 6.846], [1.56, 7.5, 5.984], [3.054, 3.798, 10.712], [7.911, 9.794, 6.386], [7.166, 7.345, 9.441], [4.764, 2.925, 5.527], [3.165, 0.138, 9.54], [8.514, 1.798, 2.241], [9.867, 10.049, 3.753], [6.034, 0.9, 7.88], [3.729, 7.029, 9.643], [8.021, 2.29, 5.716], [4.254, 8.753, 7.18], [8.816, 1.138, 9.099], [5.787, 3.999, 8.408], [2.709, 2.103, 3.182], [5.363, 7.858, 4.43], [6.153, 0.265, 3.769], [1.842, 8.831, 0.391]], "La": [[9.408, 7.052, 4.939], [8.925, 4.294, 10.745], [7.095, 4.855, 3.536], [2.46, 9.849, 3.748], [10.63, 4.438, 7.402], [0.537, 1.394, 0.622], [5.414, 9.419, 0.788], [10.367, 8.221, 8.781]], "N": [[7.978, 10.5, 4.409], [10.526, 6.185, 1.163], [2.976, 6.981, 7.702], [0.436, 0.159, 4.738], [8.575, 7.799, 10.83], [8.039, 0.687, 7.119], [3.515, 8.291, 5.298], [1.794, 6.993, 10.484], [6.967, 2.41, 8.988], [0.324, 2.112, 6.525], [7.038, 5.304, 9.458], [3.973, 5.077, 1.146]], "O": [[2.047, 5.245, 3.014], [6.73, 0.558, 1.817], [9.823, 9.419, 5.992], [6.926, 10.987, 9.6], [4.628, 0.512, 10.882], [4.316, 4.684, 6.675], [9.981, 3.177, 1.704], [2.409, 2.077, 9.66], [5.832, 1.137, 5.721], [7.065, 2.334, 3.821], [8.177, 8.235, 7.85], [2.092, 4.263, 8.107], [5.968, 9.095, 6.076], [5.539, 9.372, 3.174], [0.622, 8.277, 4.357], [10.901, 8.816, 0.748], [2.072, 0.364, 7.743], [2.897, 2.261, 5.496], [9.855, 0.307, 2.207], [9.514, 2.007, 4.295], [1.235, 9.065, 7.236], [0.858, 2.848, 3.77], [4.686, 6.201, 3.496], [4.215, 3.718, 3.619], [1.871, 5.473, 5.872], [8.928, 3.987, 6.061], [1.499, 10.607, 10.5], [4.166, 0.791, 3.622], [10.204, 10.732, 8.595], [3.524, 9.081, 10.057], [7.094, 3.244, 1.16], [9.706, 5.215, 3.698], [5.393, 7.747, 8.421], [5.519, 7.212, 10.879], [10.731, 6.808, 6.81], [8.631, 1.474, 0.12], [9.892, 2.831, 9.132], [1.758, 0.535, 2.314], [4.222, 5.103, 9.419], [3.212, 8.88, 1.775], [10.54, 5.806, 9.493], [9.304, 8.293, 2.688], [4.448, 2.308, 7.686], [7.178, 5.78, 1.621], [5.082, 3.201, 10.493], [6.49, 3.583, 6.403], [4.501, 10.56, 8.042], [7.086, 6.843, 4.749], [2.609, 2.705, 1.328], [1.063, 4.377, 0.119]], "Si": [[0.076, 1.835, 4.832], [3.649, 5.14, 2.789], [0.545, 5.905, 10.797], [9.676, 7.763, 1.142], [2.902, 5.365, 7.134]]}}, "structure_relaxed_by_dft": {"cubic_cell_side_angstrom": 10.972, "positions_angstrom": {"Hf": [[0.112, 4.659, 2.55], [5.795, 5.075, 0.261], [2.265, 2.3, 7.355], [6.318, 1.666, 10.909], [0.315, 10.788, 6.814], [1.54, 7.446, 5.943], [2.994, 3.819, 10.528], [7.918, 9.769, 6.342], [7.159, 7.319, 9.387], [4.774, 2.762, 5.408], [3.124, 0.104, 9.516], [8.53, 1.714, 2.267], [9.936, 9.892, 3.733], [6.043, 0.844, 7.872], [3.708, 7.014, 9.693], [8.035, 2.31, 5.734], [4.204, 8.706, 7.186], [8.807, 1.097, 9.11], [5.771, 3.995, 8.275], [2.736, 2.237, 3.133], [5.33, 7.844, 4.425], [6.19, 0.248, 3.781], [1.779, 8.814, 0.451]], "La": [[9.238, 6.931, 5.041], [8.879, 4.247, 10.724], [6.934, 4.8, 3.425], [2.528, 9.878, 3.775], [10.651, 4.42, 7.447], [0.593, 1.461, 0.629], [5.404, 9.401, 0.79], [10.362, 8.195, 8.732]], "N": [[8.013, 10.422, 4.36], [10.422, 6.134, 1.162], [2.963, 6.955, 7.711], [0.476, 0.156, 4.698], [8.583, 7.834, 10.768], [8.074, 0.673, 7.116], [3.499, 8.217, 5.289], [1.713, 7.005, 10.448], [6.944, 2.392, 8.935], [0.338, 2.094, 6.496], [7.021, 5.272, 9.388], [3.884, 5.175, 0.993]], "O": [[2.031, 5.239, 2.991], [6.704, 0.55, 1.816], [9.834, 9.372, 5.966], [6.916, 10.93, 9.61], [4.591, 0.503, 10.852], [4.301, 4.629, 6.653], [9.912, 3.16, 1.721], [2.376, 2.03, 9.622], [5.928, 1.061, 5.742], [7.068, 2.316, 3.819], [8.169, 8.163, 7.776], [2.168, 4.228, 8.229], [5.947, 9.092, 6.069], [5.403, 9.419, 3.2], [0.627, 8.296, 4.314], [10.869, 8.776, 1.013], [2.108, 0.363, 7.677], [2.828, 2.417, 5.43], [9.895, 0.28, 2.234], [9.495, 2.022, 4.299], [1.298, 9.04, 7.179], [0.843, 2.835, 3.7], [4.65, 6.304, 3.327], [4.267, 3.81, 3.493], [1.82, 5.39, 5.962], [8.912, 4.009, 6.167], [1.433, 10.558, 10.48], [4.276, 1.082, 3.786], [10.192, 10.664, 8.571], [3.485, 9.047, 10.06], [6.952, 3.273, 1.129], [9.662, 5.181, 3.73], [5.374, 7.735, 8.415], [5.538, 7.216, 10.824], [10.697, 6.783, 6.808], [8.572, 1.49, 0.158], [9.921, 2.767, 9.164], [1.918, 0.588, 2.312], [4.28, 5.128, 9.343], [3.176, 8.858, 1.8], [10.467, 5.783, 9.46], [9.152, 8.148, 2.748], [4.456, 2.243, 7.573], [7.158, 5.757, 1.525], [5.001, 3.171, 10.389], [6.449, 3.571, 6.271], [4.494, 10.505, 8.06], [6.959, 6.719, 4.787], [2.597, 2.787, 1.261], [1.0, 4.352, 0.112]], "Si": [[0.096, 1.825, 4.798], [3.623, 5.206, 2.665], [0.493, 5.889, 10.778], [9.589, 7.707, 1.19], [2.926, 5.339, 7.174]]}}, "run_times": ["melt and quench on the learned potential PET-MAD-S 1.6 (with VASP's single points, to correct its pressure), 6 runs (98 to 101 atoms): 7,176 to 8,867 s each on 4 vCPUs (AMD EPYC).", "r²SCAN+rVV10 relaxation in VASP, 6 runs (98 to 101 atoms): 547 to 1,857 s each on 16 vCPUs (AMD EPYC).", "r²SCAN response to a field in VASP, 4 runs (98 to 101 atoms): 2,549 to 3,734 s each on 16 vCPUs (AMD EPYC).", "r²SCAN+rVV10 force constants in VASP, 4 runs (98 to 101 atoms): 803 to 2,036 s each on 16 vCPUs (AMD EPYC).", "r²SCAN+rVV10 elastic constants in VASP, 6 runs (98 to 101 atoms): 1,294 to 6,812 s each on 16 vCPUs (AMD EPYC, Intel Xeon).", "HSE06 levels in VASP, 4 runs (98 to 101 atoms): 208 to 541 s each on 16 vCPUs (AMD EPYC, Intel Xeon).", "r²SCAN optical spectrum in VASP, 4 runs (98 to 101 atoms): 842 to 1,251 s each on 16 vCPUs (AMD EPYC)."]}